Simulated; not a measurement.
{"material": "amorphous SiO₂/largely crystalline HfO₂ with an oxide layer of 50% B and 50% Ca, at 10.9×10¹⁴ cations/cm²", "family": "thinner and thicker dipole layers between amorphous silica and largely crystalline hafnia", "design": {"dopant": "B", "codopant": "Ca", "share": 50, "cations": 12}, "added_cations_1e14_per_cm2": {"B": 5.44, "Ca": 5.44}, "method": "Learned potentials made this structure. NEP89 quenched the two films, and PET-MAD relaxed them, and then, with every mass set to 25 u, melted the middle of the stack at 5000 K, held it at 3200 K for 4.5 ps, cooled it to 1400 K in 9 ps and then to 100 K, and relaxed it. r²SCAN at 500 eV (PAW, Γ point, dipole correction) then relaxed it for up to 12 steps, towards 0.12 eV/Å. Atoms tagged 0 stayed where the potentials put them, and those tagged 2 moved as one body. The undoped stacks' and crystalline oxides' values were calculated beforehand in the DFT code, with the same PAW files. A threshold shift is the vacuum step of a blank, which is the same stack with a layer of HfO₂, less this stack's. The blank's layer has as many cations as this one. What HSE06 adds to the blank is taken from a blank with eight. No cell was tested for whether bonds still join the silica to the hafnia.", "check_against_measurements": "At this dose the method failed its check. With La, Al and Y, mean shifts from the blank were 0.37 V off, where predicting no shift gives 0.29, though the three came out in the measured order. From the stack with no layer, which wasn't the check's zero, they were 0.20 V off. The measured values were interpolated or scaled from other doses, and the other elements and quantities are unchecked at this one. No measured shift was compared for B. No measured shift was compared for Ca.", "limits": "There is no silicon channel, gate metal or fixed charge, and the layer was put at the interface by hand. The potentials have no explicit long-range electrostatics. PET-MAD's energies favour large dipoles more than r²SCAN's do, so it probably exaggerates differences between layers. The slab's free faces can set its gap. The melt's height is fixed by an assumed volume for each oxide, which the added thickness mostly repeats.", "note": "This is one small glass. Its step scatters from glass to glass by 0.6 to 1.2 V, depending on the layer, so only the mean of many is a prediction. A state's shares are as the DFT code divides it among the atoms, and another division would give other shares.", "zero_of_the_shifts": "The blank only adds HfO₂ to HfO₂, which should shift nothing, yet its vacuum step lies 0.41 ± 0.05 V from that of the stack with no layer, for an unknown cause. So the zero of these shifts is unsure by about that much, and those from the blank were mostly more negative than the measured ones.", "threshold_shift_of_all_cells_V": {"mean": -0.853, "standard_error": 0.074, "cells": 128, "mean_from_the_stack_with_no_layer": -0.443}, "r2SCAN": {"vacuum_step_hafnia_less_silica_eV": -0.347, "slab_gap_eV": 4.535, "highest_filled_state_shares": {"Si": 0.0, "O": 0.95, "Hf": 0.05, "Ca": 0.0, "B": 0.0}, "lowest_empty_state_shares": {"Si": 0.23, "O": 0.7, "Hf": 0.01, "Ca": 0.04, "B": 0.02}, "threshold_shift_V": -1.107, "largest_force_left_eV_per_angstrom": 1.348, "dopants": {"B": {"effective_coordination_number": 3.1, "oxygen_bond_angstrom": 1.384, "share_of_its_oxygens_on_Si": 0.44, "share_of_its_oxygens_on_Hf": 0.44}, "Ca": {"effective_coordination_number": 4.91, "oxygen_bond_angstrom": 2.376, "share_of_its_oxygens_on_Si": 0.39, "share_of_its_oxygens_on_Hf": 0.57}}, "Si_O_Si_bridges": 41, "oxygens_on_one_Si": 14, "O_O_bonds": 0}, "structure_from_the_learned_potentials": {"cell_angstrom": [10.5, 10.5, 30.0], "elements": "Si O O O O Si O Si O O O O O O O O Si O O O O Si Si O Si Si Si Si O O O O O O O O O Si O O O Si Si O O O Si O Si Si Si Si O O Si O O O O O O O Si Si O O Si Si O Si O O O O O O O Hf O O O O O O Hf Hf Hf Hf Hf Hf Hf O O Hf Hf Hf Hf Hf Hf Hf Hf Hf Hf O O O O O Hf O O O Hf O O Hf O O O O O O O O O O O O O Hf O O Hf O O O O O Hf O O O O O O O Ca Ca O Ca B Ca O O B B O O B B O O O Ca O B O Ca O O O", "tags": "000001100110010111111111100010001000000110111110011101001001010011111110221112121112121112222121111112212212211121221112221222122211222211122112111111111111111111111111111", "positions_angstrom": [[9.438, 1.567, 7.527], [3.667, 6.087, 7.687], [10.252, 8.343, 5.907], [7.912, 2.169, 7.68], [0.241, 3.894, 8.808], [0.081, 9.377, 11.986], [6.666, 0.226, 16.001], [0.986, 3.529, 7.435], [6.335, 0.138, 7.442], [6.018, 7.826, 12.415], [5.506, 9.748, 10.581], [3.45, 8.221, 9.21], [4.907, 9.695, 5.55], [1.501, 2.334, 10.586], [9.073, 8.654, 8.406], [3.108, 4.382, 10.874], [2.332, 7.624, 13.174], [9.138, 0.88, 15.284], [1.165, 5.743, 10.532], [1.973, 1.534, 16.763], [1.535, 8.764, 12.322], [6.033, 8.14, 10.846], [10.026, 1.084, 13.91], [3.598, 8.311, 13.944], [10.334, 5.036, 9.894], [6.342, 1.71, 7.797], [2.511, 9.424, 8.62], [1.383, 8.343, 6.11], [9.951, 10.009, 13.385], [2.467, 2.821, 7.558], [5.47, 8.047, 7.49], [5.261, 2.635, 6.981], [9.469, 2.336, 13.005], [9.355, 0.16, 6.747], [1.267, 4.969, 6.761], [10.402, 2.577, 6.671], [9.43, 6.233, 9.147], [3.481, 10.419, 5.962], [10.253, 1.352, 8.921], [1.889, 10.379, 9.707], [5.341, 6.942, 9.886], [2.72, 5.62, 6.44], [6.378, 2.628, 12.98], [9.57, 4.312, 11.142], [6.066, 1.68, 9.403], [6.652, 6.629, 17.054], [2.911, 2.793, 11.195], [7.583, 8.795, 6.162], [6.082, 9.27, 6.626], [5.432, 0.888, 10.655], [7.625, 1.436, 15.641], [9.013, 7.744, 9.725], [2.229, 6.995, 5.676], [10.482, 0.3, 11.235], [9.071, 9.065, 6.818], [2.196, 9.582, 5.392], [3.32, 2.919, 15.046], [1.453, 8.596, 7.716], [3.56, 4.339, 5.774], [7.543, 7.976, 10.292], [3.37, 10.364, 7.602], [9.918, 8.257, 11.004], [4.518, 7.212, 8.499], [3.714, 2.834, 6.461], [1.008, 1.523, 14.402], [7.328, 3.785, 12.345], [1.719, 2.543, 15.47], [8.994, 3.883, 12.617], [3.983, 1.652, 10.78], [0.789, 1.0, 10.063], [6.198, 1.311, 12.052], [3.457, 1.497, 5.531], [0.236, 9.752, 22.582], [3.741, 1.979, 22.79], [0.201, 3.259, 18.989], [5.418, 0.407, 20.272], [7.299, 8.684, 18.846], [7.24, 0.506, 24.171], [5.516, 3.701, 20.906], [7.235, 9.752, 22.584], [3.634, 8.445, 18.958], [3.284, 0.568, 18.736], [1.974, 3.281, 20.938], [5.487, 6.913, 24.602], [5.516, 7.523, 18.998], [3.739, 0.505, 24.169], [9.04, 1.992, 19.319], [7.214, 10.037, 20.383], [1.81, 7.31, 19.11], [1.988, 8.344, 23.066], [8.988, 3.097, 23.086], [8.986, 4.471, 24.555], [1.989, 1.656, 24.606], [8.914, 7.228, 19.349], [5.488, 8.343, 23.066], [0.207, 9.938, 20.499], [1.873, 1.947, 19.181], [7.341, 4.585, 20.545], [2.816, 8.245, 15.9], [3.686, 4.471, 20.352], [3.638, 9.943, 20.39], [7.237, 5.763, 24.181], [3.737, 5.763, 24.18], [5.482, 8.411, 20.85], [8.987, 6.912, 24.601], [5.486, 9.717, 24.533], [1.867, 0.624, 20.76], [1.986, 4.471, 24.555], [5.489, 3.095, 23.087], [1.42, 9.686, 16.476], [7.021, 6.298, 19.644], [7.453, 7.653, 15.098], [0.237, 5.762, 24.179], [4.819, 7.907, 16.507], [3.736, 4.503, 22.601], [0.239, 0.506, 24.169], [0.087, 0.72, 18.768], [2.081, 5.811, 20.444], [0.13, 8.584, 18.92], [0.237, 4.504, 22.6], [5.487, 4.471, 24.555], [7.238, 4.505, 22.6], [1.888, 8.561, 20.883], [0.238, 1.981, 22.791], [8.991, 9.716, 24.534], [1.986, 6.912, 24.6], [1.063, 3.907, 15.852], [3.738, 7.227, 22.784], [0.237, 7.226, 22.783], [8.988, 8.342, 23.066], [0.104, 6.074, 18.875], [8.957, 3.273, 20.951], [1.99, 3.095, 23.086], [8.989, 1.655, 24.608], [7.237, 7.226, 22.783], [7.24, 1.981, 22.792], [7.545, 0.807, 18.756], [9.006, 0.609, 20.819], [0.294, 4.688, 20.415], [5.491, 1.656, 24.608], [1.989, 9.718, 24.535], [3.233, 3.388, 18.734], [8.986, 8.544, 20.914], [3.733, 9.751, 22.581], [4.443, 5.802, 19.01], [8.931, 7.365, 17.018], [5.312, 0.924, 17.841], [3.967, 4.499, 16.937], [5.158, 5.818, 15.33], [0.03, 5.807, 15.63], [7.732, 7.271, 16.369], [6.79, 6.003, 13.6], [7.657, 3.627, 18.754], [3.602, 10.302, 16.068], [7.06, 3.179, 17.582], [2.328, 5.495, 11.209], [4.978, 3.366, 13.346], [9.124, 5.006, 13.748], [3.706, 3.016, 13.739], [5.517, 6.758, 16.194], [5.768, 3.149, 17.298], [1.485, 7.228, 14.523], [2.202, 6.843, 17.158], [9.714, 9.718, 17.106], [2.762, 2.752, 12.812], [2.377, 0.195, 16.491], [8.024, 2.559, 16.772], [5.733, 9.16, 14.483], [9.088, 5.776, 20.798], [7.043, 2.207, 14.358], [2.723, 6.337, 12.225]]}, "structure_after_r2SCAN": {"cell_angstrom": [10.5, 10.5, 30.0], "elements": "Si O O O O Si O Si O O O O O O O O Si O O O O Si Si O Si Si Si Si O O O O O O O O O Si O O O Si Si O O O Si O Si Si Si Si O O Si O O O O O O O Si Si O O Si Si O Si O O O O O O O Hf O O O O O O Hf Hf Hf Hf Hf Hf Hf O O Hf Hf Hf Hf Hf Hf Hf Hf Hf Hf O O O O O Hf O O O Hf O O Hf O O O O O O O O O O O O O Hf O O Hf O O O O O Hf O O O O O O O Ca Ca O Ca B Ca O O B B O O B B O O O Ca O B O Ca O O O", "tags": "000001100110010111111111100010001000000110111110011101001001010011111110221112121112121112222121111112212212211121221112221222122211222211122112111111111111111111111111111", "positions_angstrom": [[9.438, 1.567, 7.527], [3.667, 6.087, 7.687], [10.252, 8.343, 5.907], [7.912, 2.169, 7.68], [0.241, 3.894, 8.808], [0.063, 9.246, 11.952], [6.552, -0.133, 15.81], [0.986, 3.529, 7.435], [6.335, 0.138, 7.442], [5.871, 7.77, 12.351], [5.478, 9.696, 10.467], [3.45, 8.221, 9.21], [4.907, 9.695, 5.55], [1.483, 2.304, 10.561], [9.073, 8.654, 8.406], [3.09, 4.321, 10.807], [2.223, 7.425, 13.209], [9.043, 0.655, 15.171], [1.12, 5.665, 10.56], [1.692, 1.032, 16.622], [1.492, 8.643, 12.394], [6.003, 8.113, 10.806], [9.876, 0.827, 13.762], [3.474, 8.014, 14.058], [10.288, 5.002, 9.905], [6.342, 1.71, 7.797], [2.511, 9.424, 8.62], [1.383, 8.343, 6.11], [9.68, 9.753, 13.254], [2.467, 2.821, 7.558], [5.47, 8.047, 7.49], [5.261, 2.635, 6.981], [9.368, 2.125, 12.89], [9.355, 0.16, 6.747], [1.267, 4.969, 6.761], [10.402, 2.577, 6.671], [9.43, 6.233, 9.147], [3.481, 10.419, 5.962], [10.253, 1.352, 8.921], [1.885, 10.364, 9.703], [5.359, 6.898, 9.842], [2.72, 5.62, 6.44], [6.338, 2.447, 12.944], [9.49, 4.232, 11.104], [6.036, 1.675, 9.388], [6.616, 5.896, 16.673], [2.896, 2.75, 11.171], [7.583, 8.795, 6.162], [6.082, 9.27, 6.626], [5.409, 0.826, 10.611], [7.494, 1.087, 15.517], [8.99, 7.717, 9.701], [2.229, 6.995, 5.676], [10.541, 0.221, 11.272], [9.071, 9.065, 6.818], [2.196, 9.582, 5.392], [3.327, 2.174, 14.908], [1.453, 8.596, 7.716], [3.56, 4.339, 5.774], [7.541, 7.959, 10.319], [3.37, 10.364, 7.602], [9.972, 8.171, 10.91], [4.518, 7.212, 8.499], [3.714, 2.834, 6.461], [0.933, 1.086, 14.143], [7.265, 3.634, 12.325], [1.692, 1.959, 15.286], [8.944, 3.704, 12.572], [3.964, 1.588, 10.783], [0.774, 0.964, 10.075], [6.223, 1.157, 11.98], [3.457, 1.497, 5.531], [-0.298, 9.177, 22.331], [3.206, 1.403, 22.539], [-0.281, 2.736, 18.713], [4.791, -0.122, 20.022], [6.746, 8.185, 18.62], [6.705, -0.069, 23.92], [5.024, 3.135, 20.68], [6.701, 9.177, 22.333], [3.099, 7.862, 18.669], [2.652, -0.12, 18.35], [1.443, 2.714, 20.67], [4.953, 6.338, 24.351], [5.004, 6.976, 18.809], [3.204, -0.07, 23.918], [8.513, 1.48, 19.056], [6.656, 9.534, 20.143], [1.281, 6.729, 18.888], [1.453, 7.768, 22.816], [8.454, 2.522, 22.835], [8.452, 3.896, 24.304], [1.455, 1.081, 24.355], [8.398, 6.724, 19.057], [4.954, 7.768, 22.815], [-0.33, 9.4, 20.245], [1.335, 1.455, 18.933], [6.839, 4.103, 20.334], [2.666, 7.762, 15.991], [3.204, 3.868, 20.133], [3.102, 9.318, 20.157], [6.703, 5.188, 23.93], [3.203, 5.188, 23.929], [4.888, 7.902, 20.624], [8.453, 6.337, 24.35], [4.952, 9.142, 24.282], [1.385, 0.06, 20.443], [1.451, 3.896, 24.304], [4.954, 2.52, 22.836], [1.307, 9.111, 16.609], [6.507, 5.808, 19.43], [7.159, 7.342, 14.907], [-0.297, 5.187, 23.928], [4.617, 7.095, 16.606], [3.201, 3.928, 22.35], [-0.296, -0.069, 23.918], [-0.441, 0.197, 18.505], [1.562, 5.218, 20.187], [-0.361, 8.041, 18.715], [-0.298, 3.929, 22.349], [4.953, 3.896, 24.304], [6.704, 3.93, 22.349], [1.383, 7.982, 20.649], [-0.296, 1.406, 22.54], [8.456, 9.14, 24.283], [1.452, 6.337, 24.349], [1.17, 3.416, 15.575], [3.204, 6.651, 22.534], [-0.298, 6.651, 22.532], [8.454, 7.767, 22.816], [-0.408, 5.515, 18.596], [8.457, 2.742, 20.705], [1.455, 2.52, 22.835], [8.454, 1.08, 24.357], [6.703, 6.651, 22.532], [6.705, 1.406, 22.541], [6.88, 0.431, 18.655], [8.488, 0.063, 20.546], [-0.238, 4.148, 20.17], [4.956, 1.08, 24.358], [1.454, 9.143, 24.284], [2.914, 2.687, 18.535], [8.45, 8.009, 20.652], [3.199, 9.176, 22.33], [3.974, 5.213, 18.853], [8.694, 7.009, 16.773], [4.829, 0.656, 17.696], [3.529, 4.068, 16.762], [4.926, 5.312, 15.046], [0.015, 5.348, 15.642], [7.534, 6.803, 16.091], [6.519, 5.79, 13.376], [7.226, 3.244, 18.568], [3.535, 9.719, 16.3], [6.717, 2.798, 17.376], [2.307, 5.408, 11.188], [4.897, 3.1, 13.249], [9.138, 4.736, 13.76], [3.65, 2.684, 13.672], [5.38, 6.079, 16.018], [5.468, 2.786, 16.988], [1.312, 6.93, 14.467], [1.822, 6.193, 16.986], [9.598, 9.195, 16.737], [2.681, 2.724, 12.774], [2.324, -0.357, 16.945], [7.785, 2.104, 16.758], [5.533, 8.881, 14.464], [8.59, 5.271, 20.531], [6.983, 2.013, 14.318], [2.715, 6.226, 12.202]]}, "run_times": ["melt and quench of 2 cells with the learned potential PET-MAD, 64 runs (171 atoms): 2,069 to 6,524 s each on 4 vCPUs (AMD EPYC, Intel Xeon).", "r²SCAN relaxation, 128 runs (171 atoms): 123 to 849 s each on 16 vCPUs (AMD EPYC, Intel Xeon).", "HSE06 single point, 4 runs (171 atoms): 473 to 707 s each on 16 vCPUs (AMD EPYC)."]}